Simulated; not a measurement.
{"formula": "Sr4SnSe5", "space_group": "I4", "property": "surface energy and band edges", "of": {"face": "(1 0 0)", "terminations": ["SnSe, with SrSe at 0.98 Å beneath it as cut", "SrSe, with SrSe at 0.99 Å, SrSe at 1.95 Å and SrSe at 2.94 Å beneath it as cut"]}, "method": {"name": "r²SCAN+rVV10 on a slab, with HSE06 for the band edges that are marked so", "program": "dft", "known_error": "In our tests on ten faces, ionisation energies were on average 0.4 eV off in HSE06 and 0.8 in r²SCAN, and up to 1.1 and 1.7 too low (MgO), and seven faces' affinities 0.3 and 0.4 eV off on average, and up to 0.9 and 1.2; the surface energy is untested."}, "notes": ["The band edges are the crystal's own, and leave out the face's states in the gap, which either side may hold.", "The cut breaks 9.8 Sr–Se (3.10 to 3.13 Å) and 3.3 Sn–Se (3.09 Å) bonds per nm², for the two new faces together.", "The slab's two sides differ, so its energy and stress are their means, and any pair of numbers is in the order of the terminations.", "The slab is bare and stoichiometric. A learned potential (PET-OMat) chose its cut and starting positions, from which r²SCAN+rVV10 relaxed it, with its middle held. A reconstruction may have been missed.", "The values leave out spin–orbit coupling.", "The remaining notes are on the crystal's structure and ground state.", "The gap in r²SCAN+rVV10 is typically 20 to 30% too narrow, by our tests."], "caution": "Some of these results are doubtful; see the notes after them.", "structure": {"cell": {"a": 9.817, "c": 6.231}, "sites": [["Sr", "8c", 0.1011, 0.2995, 0], ["Sn", "2a", 0, 0, 0.4824], ["Se", "2a", 0, 0, 0.0397], ["Se", "8c", 0.0993, 0.2984, 0.4988]], "relaxed_in": "r²SCAN+rVV10", "starting_structure": "a calculated one from the Alexandria database", "slab": {"atoms": 50, "thickness_A": 24.5, "surface_cell": {"a": 6.23, "b": 9.82, "gamma": 90.0}}}, "values": {"mean_surface_energy_J_per_m2": 0.58, "ionisation_energy_eV": [4.76, 4.04], "electron_affinity_eV": [2.63, 1.91], "ionisation_energy_hse06_eV": [4.9, 4.2], "electron_affinity_hse06_eV": [2.42, 1.71], "empty_surface_states_below_conduction_bottom_eV": 0.17, "mean_tensile_surface_stress_averaged_over_directions_N_per_m": 0.4, "outer_atoms_move_out_from_slab_middle_A": [{"Sn": -0.22, "Se": -0.03}, {"Sr": -0.08, "Se": 0.07}]}, "ground_state": {"method": "r²SCAN+rVV10", "program": "dft", "energy_above_hull_meV_per_atom": 20, "magnetic_order": "none"}, "notes_on_the_results": {"notes": ["The final run, on a finer mesh than the relaxation's, leaves forces of up to 0.17 eV/Å, so the moves are rough.", "Another cut of this face gives 0.58 J/m²."]}, "run_times": {"this_property": ["The learned potential PET-OMat, first guess at the structure, which DFT may not use (10 atoms): 9 s on 4 vCPUs (AMD EPYC).", "The learned potential PET-OMat, screening and relaxations of candidate slabs, 3 runs (at most 128 atoms): from 36 s (1 face) to 4.3 min (14 faces) on 16 vCPUs, summing to 5.8 min.", "r²SCAN+rVV10 relaxation in a fixed cell, 10 runs (cell with vacuum): from 20 s (20 atoms, 9 k-points, 5 steps) to 2.5 min (100 atoms, 3 k-points, 6 steps) on 16 vCPUs (AMD EPYC), summing to 9.5 min.", "r²SCAN+rVV10 single point, 16 runs: from 14 s (20 atoms, 32 k-points) to 2.4 min (100 atoms, 8 k-points, cell with vacuum) on 16 vCPUs (AMD EPYC), summing to 11 min.", "r²SCAN+rVV10 single point, 6 runs: from 20 s (10 atoms, 64 k-points) to 40 s (40 atoms, 2 k-points, cell with vacuum) on 4 vCPUs (AMD EPYC), summing to 2.9 min.", "r²SCAN+rVV10 single point with band energies, 5 runs (cell with vacuum): from 65 s (30 atoms, 12 k-points, bands at 20 k-points) to 5.2 min (100 atoms, 8 k-points, bands at 10 k-points) on 16 vCPUs (AMD EPYC), summing to 13 min.", "r²SCAN+rVV10 single point with band energies (10 atoms, 45 k-points, bands at 1 k-point): 10 s on 4 vCPUs (AMD EPYC).", "HSE06 single point with band energies (10 atoms, 45 k-points, bands at 7 k-points): 55 s on 16 vCPUs (AMD EPYC).", "HSE06 single point, 5 runs (cell with vacuum): from 30 s (20 atoms, 4 k-points) to 2.1 min (60 atoms, 2 k-points) on 16 vCPUs (AMD EPYC), summing to 5.2 min.", "Together these used 12 vCPU-hours.", "These runs were for 5 cuts of its faces together."]}}